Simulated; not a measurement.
{"formula": "NaLiCe2S4", "space_group": "Imma", "property": "refractive index and optical absorption", "method": {"name": "r²SCAN by independent particles, moved to HSE06's gap, without excitons, local fields, phonons or spin–orbit coupling", "program": "dft", "known_error": "We have no test on magnets, and in our tests on 54 other crystals with direct gaps over 1.2 eV, it missed the refractive index measured below the gap by 3% on average."}, "notes": ["Spin–orbit coupling, which is left out, splits a partly filled f shell, and may change the gap and this spectrum markedly.", "The onsets share the error of HSE06's gap. We have no test on such magnets, and in our tests on 44 magnetic insulators of 3d metals HSE06 missed the measured gap by 0.7 eV on average.", "The remaining notes are on the crystal's structure and ground state.", "r²SCAN leaves the 4f electron of trivalent Ce at the Fermi level, which can make an insulator a metal. A partly filled 4f shell has several states in r²SCAN, and a calculation can end in one that is up to 0.1 eV per atom above the lowest.", "Beside the open 4f shell of trivalent Ce, Eu or Yb, the gap in r²SCAN usually opens at the 4f levels, and was 4 to 8 times too narrow in our tests on five oxides.", "r²SCAN can choose the wrong magnetic order, or give one to a crystal that really has none."], "caution": "Some of these results are doubtful; see the notes after them.", "values": {"refractive_index_at_long_wavelengths": 2.12, "electronic_permittivity": 4.47, "refractive_index_at_589_nm": 2.2, "refractive_index_at_589_nm_by_polarisation": {"along a": 2.2, "along b": 2.19, "along c": 2.2}, "birefringence_at_long_wavelengths": 0.003, "birefringence_at_589_nm": 0.005, "abbe_number": null, "onset_of_direct_absorption_at_1_per_μm_eV": 2.65, "onset_above_band_gap_eV": 0.16, "onset_of_direct_absorption_at_10_per_μm_eV": 5.14, "direct_absorption_at_589_nm_per_μm": 0, "efficiency_of_an_ideal_solar_cell_0.5_μm_thick_by_direct_absorption_percent": 9.3}, "structure": {"cell": {"a": 8.141, "b": 8.198, "c": 11.563}, "sites": [["Na", "4c", 0.25, 0.25, 0.25], ["Li", "4a", 0, 0, 0], ["Ce", "4b", 0, 0, 0.5], ["Ce", "4d", 0.25, 0.25, 0.75], ["S", "8h", 0, 0.0075, 0.7479], ["S", "8i", 0.2471, 0.25, 0.5035]], "relaxed_in": "r²SCAN", "starting_structure": "a calculated one from the Alexandria database"}, "ground_state": {"method": "r²SCAN", "program": "dft", "energy_above_hull_meV_per_atom": 35, "magnetic_order": "ferromagnetic", "kind_of_order_is_decided_in_this_method": false}, "notes_on_the_results": {"notes": ["Every transition is moved up by 2.01 eV, which makes the least direct gap 2.50 eV, as in HSE06. That is also its band gap. The spectrum's run in the DFT code moved the transitions up by 1.79 eV, and our own script moved them from there to HSE06's direct gap, keeping their dipoles and finding the change in ε₁ by the Kramers–Kronig relation.", "The transition across r²SCAN's least direct gap, at Γ, is weak: its Kane energy 2|p|²/m is 0.02 eV, as a mean over polarisations (0.01 along a, 0.04 along b and 0.00 along c). That is summed over the 2 transitions within about 0.03 eV of the lowest. The first transition at that point whose mean Kane energy is 1 eV or more lies 2.62 eV higher.", "Some polarisation reaches 1 per μm at 2.60 eV, and at 2.69 eV all of them do, a spread of 0.09 eV. By axis, it is first reached at 2.69 eV along a, 2.60 eV along b and 2.63 eV along c.", "Up to 9 eV, the mean ε₂, smoothed by 0.1 eV, has peaks of 0.70 at 2.9 eV, 6.8 at 6.2 eV and 10 at 8.8 eV.", "The mean index rises by 0.1033 from 656 to 486 nm, for an Abbe number of 11.6, which doesn't count, since the crystal absorbs at or near those wavelengths.", "Sunlight (AM1.5G) offers 6.2 mA/cm² above the band gap of 2.50 eV, of which a film 500 nm thick on a mirror, with no reflection at its front, absorbs 4.6. With only the radiative loss of a perfect absorber with that gap, a film's efficiency would be 9.3%. That is as uncertain as the absorption near the edge.", "The shift exceeds the gap that it corrects, so the strength of the absorption near the edge is uncertain. Where that absorption is strong, the index is uncertain too, even at long wavelengths. In a magnet one shift for all transitions is crude, and those within an ion's own shell, which colour many such crystals, are missing. r²SCAN misplaces the f levels of Ce, so the transitions from or to them are unreliable.", "The remaining notes are on the crystal's structure and ground state.", "The magnetic order is undecided, since the lowest states are too close to rank with confidence.", "The gap depends on the order: in r²SCAN and on the same k-points, another state, with opposed spins and no net moment, has a gap that is 0.08 eV wider."]}, "run_times": {"this_property": ["HSE06 single point with band energies, 2 runs (16 atoms, 3×3×3 k-mesh, bands at 5 k-points, spin-polarised): 9.8 to 14 min each on 16 vCPUs (Intel Xeon).", "PBEsol+U single point (16 atoms, 2×2×2 k-mesh, spin-polarised): 3.9 min on 4 vCPUs (Intel Xeon).", "PBEsol+U single point (16 atoms, 2×2×2 k-mesh, spin-polarised): 9 s on 16 vCPUs (Intel Xeon).", "PBEsol+U search for the lowest filling of the orbitals (16 atoms, 2×2×2 k-mesh, spin-polarised, light settings): 65 s on 4 vCPUs (Intel Xeon).", "r²SCAN single point with independent-particle optics, 2 runs (16 atoms, 5×5×5 k-mesh, spin-polarised): 2.4 min (1 k-point for the optics, 69 empty bands) and 17 min (119 empty bands, k·p interpolation between the k-points) on 16 vCPUs (Intel Xeon).", "Together these used 12 vCPU-hours.", "Of these, the runs added for an absorption spectrum (methods run: r²SCAN) used 5.2 vCPU-hours.", "A calculation may also rest on runs that weren't added for it."]}}